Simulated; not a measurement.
{"formula": "FeCo2B", "space_group": "Pnma", "property": "vacancy", "of": {"defect": "Co vacancy", "charge": 0}, "method": {"name": "r²SCAN supercell, relaxed in a fixed cell", "program": "dft", "known_error": "In 25 pure metals the vacancy's energy was 0.3 eV from the measured one on average and up to 1.1 eV off; no alloy or metallic compound was checked, and of magnetic compounds only two oxides, whose O vacancies were 0.3 and 0.9 eV too high."}, "notes": ["It is in a ferromagnetic supercell of 96 atoms that repeats every 9.5 Å.", "In the compound the chemical potential of Co is at most its element's, and wherever it is lower, the vacancy costs less by as much.", "The remaining notes are on the crystal's structure and ground state.", "r²SCAN puts the magnetic metals Cr, Fe and Co too low in energy beside many of their compounds, so one that has been made can seem unstable, most of all where that element is among its competing phases.", "r²SCAN can give a metal moments that are too large, or that the real one lacks, and can choose the wrong order."], "structure": {"cell": {"a": 5.256, "b": 6.523, "c": 4.44}, "sites": [["Fe", "4c", 0.0196, 0.25, 0.1226], ["Co", "8d", 0.1785, 0.0523, 0.656], ["B", "4c", 0.3886, 0.25, 0.9203]], "relaxed_in": "r²SCAN", "starting_structure": "a calculated one from the Materials Project"}, "values": {"formation_energy_with_its_atom_put_in_its_element_eV": 1.58, "the_same_with_no_atom_moved_eV": 1.88, "element_as": "ferromagnetic fcc Co (space group Fm-3m, lower in r²SCAN than its usual form)", "change_of_net_moment_muB": -1.7}, "ground_state": {"method": "r²SCAN", "program": "dft", "energy_above_hull_meV_per_atom": 74, "magnetic_order": "ferromagnetic"}, "notes_on_the_results": {"notes": ["Relaxing moves the nearest atoms: 3 B by between 0.15 Å inwards and 0.08 Å outwards.", "A learned potential (PET-OMat) gave DFT its first guess, and found no other low minimum by pushing the atoms around this vacancy."]}, "run_times": {"this_property": ["The learned potential PET-OMat, relaxations of a supercell with a vacancy (95 atoms, 1 defect position): 46 s on 16 vCPUs (AMD EPYC).", "r²SCAN relaxation in a fixed cell, 2 runs (18 k-points, spin-polarised): 5.1 min (96 atoms, 5 steps) and 5.8 min (95 atoms, 4 steps) on 16 vCPUs (AMD EPYC).", "r²SCAN single point (16 atoms, 1,050 k-points, spin-polarised): 9 s on one H100 GPU.", "r²SCAN single point (16 atoms, 108 k-points, spin-polarised): 19 s on 4 vCPUs (AMD EPYC 9R45).", "r²SCAN single point (95 atoms, 18 k-points, spin-polarised): 3.5 min on 16 vCPUs (AMD EPYC).", "r²SCAN single point (95 atoms, 175 k-points, spin-polarised): 26 min on 32 vCPUs (Intel Xeon).", "Together these used 18 vCPU-hours and 9 s of an H100.", "Its runs, timed or not, include those on the perfect crystal, but not any shared ones behind its element's energy."]}}